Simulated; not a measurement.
{"formula": "K2ZnH4", "space_group": "Pnma", "property": "Seebeck coefficient against doping and temperature", "of": {"carriers": "holes"}, "method": {"name": "Boltzmann equation at a constant relaxation time, on r²SCAN's bands with spin–orbit coupling", "program": "The DFT code and BoltzTraP2 26.3.1", "known_error": "In our only tests with gaps over 1 eV in r²SCAN, on three oxides and TiCoSb, whose gaps reach 2.2 eV, it fell short of all 14 measured coefficients, typically by a third. Our checks add no k-points between the lines that a note describes, so a value can occasionally be off by several times what they show, above all where many bands cross near an edge, as in a supercell."}, "notes": ["Each mass is that of one parabolic band with as many holes and the same conductivity or Seebeck coefficient.", "The values without an axis are for grains of all orientations side by side.", "While one sign of carrier conducts, the coefficient depends on how the relaxation time changes with energy, and not on its length. The second set of values has scattering in proportion to the density of states, which in doped crystals missed measurements by more, nearly always falling short, and sometimes had the wrong sign.", "The highest power factor is sought among the dopings of 10¹⁷ to 10²¹ per cm³ that give the coefficient the carriers' own sign, and leave the Fermi level within 0.5 eV of the gap.", "Doping only moves the Fermi level in the static crystal's bands, which is crude at 10²¹ per cm³. Phonon drag and polarons are left out, and whether the crystal can be so doped or so heated isn't calculated.", "The remaining notes are on the crystal's structure and ground state.", "The gap in r²SCAN is typically 20 to 30% too narrow, by our tests."], "values": {"net_doping_per_cm3": [1e+18, 1e+19, 1e+20, 1e+21], "seebeck_coefficient_microvolt_per_K": {"300 K": [642, 444, 250, 84], "600 K": [724, 526, 329, 141], "900 K": [771, 573, 375, 182]}, "seebeck_coefficient_with_scattering_by_density_of_states_microvolt_per_K": {"300 K": [587, 390, 198, 39], "600 K": [672, 474, 276, 90], "900 K": [722, 523, 326, 133]}, "seebeck_coefficient_by_axis_microvolt_per_K": {"a": {"300 K": [640, 442, 247, 70], "600 K": [708, 510, 312, 118], "900 K": [747, 549, 351, 154]}, "b": {"300 K": [630, 432, 239, 88], "600 K": [727, 529, 333, 152], "900 K": [785, 586, 389, 200]}, "c": {"300 K": [667, 469, 276, 116], "600 K": [759, 560, 363, 174], "900 K": [799, 601, 403, 207]}}, "conductivity_over_relaxation_time_1e18_per_ohm_m_s": {"300 K": [0.012, 0.12, 1.2, 9.2], "600 K": [0.0086, 0.085, 0.84, 6.9], "900 K": [0.006, 0.06, 0.59, 5.1]}, "conductivity_over_relaxation_time_by_axis_1e18_per_ohm_m_s": {"a": {"300 K": [0.02, 0.2, 2.0, 15], "600 K": [0.013, 0.13, 1.3, 9.8], "900 K": [0.0084, 0.084, 0.82, 6.7]}, "b": {"300 K": [0.011, 0.11, 1.0, 7.1], "600 K": [0.0071, 0.071, 0.69, 5.7], "900 K": [0.0052, 0.052, 0.51, 4.5]}, "c": {"300 K": [0.0062, 0.062, 0.62, 5.9], "600 K": [0.0055, 0.055, 0.55, 5.1], "900 K": [0.0045, 0.045, 0.44, 4.1]}}, "fermi_level_below_the_valence_band_top_eV": {"300 K": [-0.13, -0.07, -0.01, 0.09], "600 K": [-0.33, -0.21, -0.09, 0.05], "900 K": [-0.55, -0.37, -0.19, 0.0]}, "conductivity_mass_in_electron_masses": {"300 K": [2.3, 2.3, 2.3, 3.1], "600 K": [3.3, 3.3, 3.4, 4.1], "900 K": [4.7, 4.7, 4.8, 5.5]}, "seebeck_mass_in_electron_masses": {"300 K": [3.2, 3.2, 3.1, 2.9], "600 K": [3.0, 3.0, 3.0, 2.8], "900 K": [2.9, 2.9, 2.9, 2.7]}, "highest_power_factor_over_relaxation_time_1e10_W_per_m_K2_s": {"300 K": 9.1, "600 K": 15, "900 K": 17}, "doping_at_that_power_factor_per_cm3": {"300 K": 3e+20, "600 K": 6e+20, "900 K": 9e+20}, "seebeck_coefficient_at_that_power_factor_microvolt_per_K": {"300 K": 166, "600 K": 183, "900 K": 188}, "gap_of_these_bands_eV": 4.65}, "structure": {"cell": {"a": 7.74, "b": 5.769, "c": 10.156}, "sites": [["K", "4c", 0.0159, 0.25, 0.186], ["K", "4c", 0.3411, 0.25, 0.9064], ["Zn", "4c", 0.2621, 0.25, 0.5813], ["H", "4c", 0.194, 0.25, 0.4276], ["H", "4c", 0.4729, 0.25, 0.5906], ["H", "8d", 0.1842, 0.0181, 0.6534]], "relaxed_in": "r²SCAN", "starting_structure": "a calculated one from the Materials Project"}, "ground_state": {"method": "r²SCAN", "program": "dft", "energy_above_hull_meV_per_atom": 0, "magnetic_order": "none"}, "notes_on_the_results": {"notes": ["The bands have a gap of 4.65 eV, against a gap of 4.65 eV without spin–orbit coupling.", "Within 0.3 eV of their top, the valence bands have maxima at a point near k = (0, 0.21, 0) (2 valleys), at the zone-boundary point k = (0.5, 0.5, 0) (one valley, 0.28 eV lower) and at a point near k = (0, 0, 0.19) (2 valleys, 0.30 eV lower). Here k is in the reciprocal axes of the conventional cell. Valleys with a barrier of under 15 meV between them count as one. Where two bands cross, the interpolation can make the crossing look like a valley.", "The sums count the calculated bands' states within 1.2 eV of the band edges, with BoltzTraP2's limit on the Fermi function's argument (fd._FD_XMAX) set to 60. For the second set, our script finds the mean squared velocity at each energy in bins of 0.005 meV, on up to eight randomly shifted k-meshes.", "BoltzTraP2 interpolated the bands from 586 k-points that symmetry leaves distinct, and misses further points near the edges by about 1 meV. The crystal's lattice planes lie up to 10.2 Å apart, so each k-point near a band edge was put on a line of 12 across the zone, at right angles to those planes. As a check, the sums were repeated with lines of half as many, and with a Fourier series that is smoother from one line to the next, each time with other random shifts. That changes the given tables of Seebeck coefficients and conductivities by 5% or less, with a coefficient's size taken as at least 86 μV/K and at most 500."]}, "run_times": {"this_property": ["r²SCAN+SOC single point with band energies, 4 runs (28 atoms, 24 k-points): from 35 s (bands at 4 k-points) to 3.4 min (bands at 171 k-points) on 16 vCPUs (Intel Xeon), summing to 5.8 min.", "r²SCAN+SOC single point with band energies, 2 runs (28 atoms, 24 k-points, bands at 156 k-points): 1.9 to 6.8 min each on 16 vCPUs (Intel Xeon).", "BoltzTraP2, band interpolation and Boltzmann transport, 3 runs (28 atoms, 20 bands): from 21 s to 35 s (both of those: 586 irreducible k-points) on 4 vCPUs (AMD EPYC), summing to 82 s.", "BoltzTraP2, band interpolation and search for valleys (28 atoms, 20 bands, 280 irreducible k-points): 4 s on 4 vCPUs (AMD EPYC).", "Together these used 4.0 vCPU-hours."]}}